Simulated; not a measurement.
{"formula": "FeGa2GeO6", "space_group": "C2/c", "property": "refractive index and optical absorption", "method": {"name": "r²SCAN+U by independent particles, moved to HSE06's gap, without excitons, local fields, phonons or spin–orbit coupling", "program": "dft", "known_error": "We have no test on magnets, and in our tests on 54 other crystals with direct gaps over 1.2 eV, it missed the refractive index measured below the gap by 3% on average."}, "notes": ["In a magnet one shift for all transitions is crude, and those within an ion's own shell, which colour many such crystals, are missing.", "The onsets share the error of HSE06's gap. In our tests on 44 magnetic insulators of 3d metals, HSE06 missed the measured gap, mostly an edge of absorption, by 0.7 eV on average, and was usually too wide.", "The remaining notes are on the crystal's structure and ground state.", "In our tests on oxides, the gap in r²SCAN with a U missed measured ones by 0.5 eV on average, and was about as often too wide as too narrow.", "r²SCAN+U can choose the wrong magnetic order, or give one to a crystal that really has none."], "caution": "Some of these results are doubtful; see the notes after them.", "structure": {"cell": {"a": 9.364, "b": 8.899, "c": 5.169, "beta": 97.28}, "sites": [["Fe", "4e", 0, 0.0843, 0.25], ["Ga", "8f", 0.186, 0.4023, 0.2931], ["Ge", "4e", 0, 0.7315, 0.25], ["O", "8f", 0.1028, 0.2572, 0.0789], ["O", "8f", 0.1165, 0.1073, 0.6374], ["O", "8f", 0.129, 0.4151, 0.6289]], "relaxed_in": "r²SCAN+U (U = 2.5 eV on Fe)", "starting_structure": "a calculated one from the Alexandria database"}, "values": {"refractive_index_at_long_wavelengths": 1.94, "electronic_permittivity": 3.75, "refractive_index_at_589_nm": 1.98, "refractive_index_at_589_nm_by_polarisation": {"at 4° from a": 1.96, "along b": 1.98, "nearly perpendicular to the ab plane": 2.01}, "birefringence_at_long_wavelengths": 0.044, "birefringence_at_589_nm": 0.049, "abbe_number": null, "onset_of_direct_absorption_at_1_per_μm_eV": 3.47, "onset_above_band_gap_eV": 2.1, "onset_of_direct_absorption_at_10_per_μm_eV": 4.62, "direct_absorption_at_589_nm_per_μm": 0.037, "efficiency_of_an_ideal_solar_cell_0.5_μm_thick_by_direct_absorption_percent": 1.9}, "ground_state": {"method": "r²SCAN+U", "program": "dft", "energy_above_hull_meV_per_atom": 30, "magnetic_order": "antiferromagnetic", "kind_of_order_is_decided_in_this_method": false}, "notes_on_the_results": {"notes": ["Every transition is moved up by 0.50 eV, which makes the least direct gap 1.38 eV, as in HSE06. That is also its band gap, to within 0.02 eV.", "The transition across r²SCAN+U's least direct gap is forbidden or nearly so: its Kane energy 2|p|²/m is under 0.01 eV. The first transition at that point whose mean Kane energy is 1 eV or more lies 2.09 eV higher.", "Direct absorption that is under 1 per μm, but can still matter in a thick piece, begins at the least direct gap of 1.38 eV.", "Some polarisation reaches 1 per μm at 3.39 eV, and at 3.59 eV all of them do, a spread of 0.20 eV. The first polarisation lies along c and the last along b, 90° apart.", "Light of 589 nm lies above the direct gap, so the index there is the real part of a complex one, which we haven't tested and which can change fast with the wavelength. The mean index rises by 0.0375 from 656 to 486 nm, for an Abbe number of 26.3, which doesn't count, since the crystal absorbs at or near those wavelengths.", "Sunlight (AM1.5G) offers 34.0 mA/cm² above the band gap of 1.37 eV, of which a film 500 nm thick on a mirror, with no reflection at its front, absorbs 2.1. With only the radiative loss of a perfect absorber with that gap, a film's efficiency would be 1.9%.", "The remaining notes are on the crystal's structure and ground state.", "The magnetic order is undecided, since the lowest states are too close to rank with confidence.", "The gap depends on the order: in r²SCAN+U and on the same k-points, another state, with a net moment of 4.0 μB per formula unit, has a gap that is 0.05 eV narrower."]}, "run_times": {"this_property": ["HSE06 single point with band energies, 2 runs (40 atoms, 16 k-points, bands at 4 k-points, spin-polarised): 81 to 82 s each on 16 vCPUs (AMD EPYC).", "PBEsol+U single point, 2 runs (40 atoms, 6 k-points, spin-polarised): 15 to 16 s each on 4 vCPUs (AMD EPYC).", "PBEsol+U search for the lowest filling of the orbitals (40 atoms, 6 k-points, spin-polarised, light settings): 80 s on 4 vCPUs (AMD EPYC).", "r²SCAN+U single point with independent-particle optics (40 atoms, 96 k-points, 305 bands, k·p interpolation between the k-points, spin-polarised): 3.3 min on 16 vCPUs (AMD EPYC).", "r²SCAN+U single point with independent-particle optics (40 atoms, 96 k-points, 1 k-point for the optics, 69 empty bands, spin-polarised): 90 s on 16 vCPUs (AMD EPYC).", "Together these used 2.1 vCPU-hours."]}}